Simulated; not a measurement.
{"formula": "Bi4V2O11", "space_group": "C2", "property": "Bader charges", "method": {"name": "r²SCAN, with Bader's analysis of the density", "program": "our DFT code", "known_error": "In our tests on over 100 crystals, our DFT code's and VASP's mean charges of an element differed by 0.01 e in the median, and by about 0.3 e at most, in perchlorates, where our DFT code's match a calculation with all the electrons."}, "notes": ["Sites are numbered by element in the order of the structure's list, and are given only where an element's atoms differ by 0.05 e or more.", "A Bader charge is not an oxidation state: in a salt it's usually smaller, and in an alloy it also counts how the atoms share the space.", "Our own script averages the atoms' charges, and gives any maximum of the density on a bond between two like atoms of a non-metal or metalloid to those atoms.", "The values leave out spin–orbit coupling.", "The remaining notes are on the crystal's structure and ground state.", "The gap in r²SCAN is typically 20 to 30% too narrow, by our tests."], "caution": "The crystal's structure or ground state is in some doubt; see the notes after the results.", "structure": {"cell": {"a": 15.272, "b": 5.555, "c": 11.066, "beta": 90.24}, "sites": [["Bi", "4c", 0.1644, -0.0032, 0.2597], ["Bi", "4c", 0.163, 0.5475, 0.5011], ["Bi", "4c", 0.1675, 0.5839, 0.9893], ["Bi", "4c", 0.1767, 0, 0.7467], ["V", "2a", 0, 0.0407, 0], ["V", "2b", 0, 0.0709, 0.5], ["V", "4c", 0.0067, 0.5108, 0.2226], ["O", "4c", 0.0221, 0.2396, 0.1213], ["O", "4c", 0.0088, 0.2334, 0.3708], ["O", "4c", 0.0268, 0.7161, 0.1131], ["O", "4c", 0.0862, 0.6176, 0.3172], ["O", "4c", 0.0969, 0.9142, 0.5193], ["O", "4c", 0.1083, 0.9613, 0.9603], ["O", "4c", 0.0985, 0.5712, 0.7418], ["O", "4c", 0.2412, 0.2691, 0.1312], ["O", "4c", 0.2438, 0.2598, 0.3741], ["O", "4c", 0.2402, 0.7652, 0.1317], ["O", "4c", 0.2466, 0.7592, 0.3769]], "relaxed_in": "r²SCAN", "starting_structure": "a calculated one from the Materials Project"}, "values": {"mean_charges_e": {"Bi": 2.0, "V": 2.28, "O": -1.14}, "charges_of_unlike_sites_e": {"Bi1": 2.01, "Bi2": 2.03, "Bi3": 1.97, "Bi4": 2.0, "V1": 2.34, "V2": 2.24, "V3": 2.27, "O1": -1.1, "O2": -1.11, "O3": -1.05, "O4": -1.08, "O5": -1.15, "O6": -1.09, "O7": -1.06, "O8": -1.23, "O9": -1.23, "O10": -1.23, "O11": -1.23}, "mean_basin_volumes_Å3": {"Bi": 18.2, "V": 7.1, "O": 13.4}}, "ground_state": {"method": "r²SCAN", "program": "our DFT code", "energy_above_hull_meV_per_atom": 33, "magnetic_order": "none"}, "notes_on_the_results": {"notes": ["The remaining notes are on the crystal's structure and ground state.", "The crystal's relaxation moved far from the starting structure.", "Such an estimate is often off by about 10 meV per atom. The estimate rests on a structure that a learned potential relaxed, and DFT didn't.", "Another structure of this formula, one from the Materials Project in space group P2_1/c, lies 27 meV per atom below the crystal."]}, "run_times": {"this_property": ["Our DFT code, r²SCAN single point with Bader charges (34 atoms, 96 k-points): 43 s on 16 vCPUs (Intel Xeon)."]}}